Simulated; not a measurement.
{"fragment": "SiHI3", "formula": "SiHI3", "covered_by": "PF3*, 3 in the cell, or 2.9 a nm²", "face": "δ-Ni₂Si(100)", "about": "Part of a network of reactions for the thermal atomic layer deposition of Ni2Si on itself. The slab was cut from the crystal at rev-vdW-DF2's lattice (a = 5.016, b = 3.715, c = 7.040 Å), and is 6.9 Å thick, with its lowest 44% of atoms held and Ni outermost. In rev-vdW-DF2 it had the lowest surface energy, by only 1 to 3%, of 57 endings of 9 low-index faces that aren't polar, each in its smallest cell, at chemical potentials midway between those of the film's equilibria with its two neighbouring solids. In rev-vdW-DF2's tests of this slab with Cl, CO and an adatom, a finer k-mesh than the energies' moved an energy of adsorption by up to 0.007 eV (0.5%), a wider cell (where the site was the same) by 0.009 eV (0.7%), and more held layers by 0.07 eV (5.0%), where the percentages are of those energies' mean size. The film is taken to be this form of the crystal, though it may grow in another, or be amorphous.", "method": "Plane-wave PAW DFT in our DFT code. rev-vdW-DF2 made the structures and vibrations, from starts that learned potentials proposed, and r²SCAN+rVV10, optB88-vdW and RPBE are single points on those structures. optB88-vdW is close kin to rev-vdW-DF2, so their agreement shows little. RPBE has no dispersion, so it binds large fragments too weakly, to the slab and to each other. A star marks what is adsorbed. Energies are electronic, with no zero-point energy unless they say so. PET-MAD ran with D3 dispersion. The slab is Ni48Si24, with its lowest 32 atoms held, in a cell of 1.05 nm² by 27.5 Å, with a dipole correction. Its k-mesh is 2×2 shifted for structures and 3×3 for energies, which are extrapolated from a Gaussian smearing of 0.2 eV. Each energy had a search for lower electronic states. rev-vdW-DF2's also tested for a magnet, and the other methods have spin only where it found one. In a bond or a structure the slab's atoms are marked (s) and the layer's (l), and z is from the slab's highest atom under the layer alone. Atoms count as bonded within 1.22 times the sum of their covalent radii plus 0.1 Å, and hollows of different stacking aren't told apart. Wavenumbers are with the slab held still, so by the reduced mass the stretch of a bond to one of its atoms is too low, by up to about half where that atom is much the lighter. The layer is held still too, so the stretch of a heavy atom's bond to one of its light atoms can be several times too low. The layer's copies are spectators, and whatever the equation names is added to them. Every structure has that same count, which stay whole on the slab but are arranged anew, and its energy is taken against the layer alone, as its own search arranged it, which needn't be the lowest way. What is added can squeeze the spectators into the rest of a small cell, which can cost more than on a wide face at this coverage. Only a metal atom that is added, bare or in a complex, may bond to spectators, and not if one of its ligands is their like. Any other bond to one counts as another species, and so as another step. Whether such a layer would form, or last at a process's temperature, isn't tested here.", "the_layer_alone_in_rev-vdW-DF2": {"copies_by_their_bonds": {"P to 1 Ni": 3}}, "known_errors": ["Against 9 binding energies of H, O and small molecules on Ru, Rh and Ir, derived from measurements, the mean absolute error was 0.33 eV (29% of the mean size) in rev-vdW-DF2, 0.49 (43%) in r²SCAN+rVV10, 0.33 (29%) in optB88-vdW and 0.29 (25%) in RPBE. In rev-vdW-DF2, all of them were too strong. RPBE's error is mostly that of NH₃ and two alkanes, which it binds too weakly or not at all. In rev-vdW-DF2, 7 differences between them of over 0.2 eV (0.61 on average) were 25% off, and 100% had the right sign. So rev-vdW-DF2 missed our pass mark (0.2 eV and 25%, with differences under 50% off and 85% right in sign). Trends between faces are barely tested. No measured case had a halogen, a precursor or a large ligand, or was on Mo or a compound.", "That check is of clean faces. Among spectators only two values were checked, water's binding among O on Ru and CO's barrier to burning among O on Rh (with 0.44 of a layer, against the measured 0.5), and the mean absolute error was 0.18 eV (20% of the mean size) in rev-vdW-DF2, 0.33 (37%) in r²SCAN+rVV10, 0.18 (21%) in optB88-vdW and 0.27 (30%) in RPBE. These are too few for a pass.", "A lower arrangement may exist. A fragment that is no step's reactant has seldom had such a start.", "Of 161 random states and tops on covered faces, a search twice as long from another seed found one lower by over 0.1 eV for 29 (18%), by 1.12 eV at most, and only a higher one for 25. It found one for 1 of the 2 that had none.", "In 14 random cases with no spin in the narrower cells, VASP's r²SCAN+rVV10 gave the saddles' heights over their two ends within 0.008 eV of this program's on average (1.0% of their mean size), and 0.04 eV at worst."], "search": "The learned potential PET-MAD relaxed 56 starts, and then 48 changes to the lowest. The starts brought the free molecule down onto the layer or into a hole in it, or took its poses from the clean face, so a lower form may lie behind a barrier. One more had DFT's state on the clean face, held while the spectators settled. Some were set aside, as a spectator broke up (5 starts); it broke up (4 starts). Another learned potential relaxed the lowest again. DFT relaxed 6 of the proposed structures.", "reaction": "SiHI3(g) → SiHI3*", "its_energy_eV": {"clean": {"rev-vdW-DF2": -2.43, "r²SCAN+rVV10": -2.61, "optB88-vdW": -2.33, "RPBE": -1.1}}, "entrance": "PET-MAD pressed the molecule through the layer onto the slab and lifted it off in several ways, and DFT relaxed only the highest point of the lowest one or two, with the height of its centre held and springs that keep its bonds from stretching far, which can raise it. A point whose layer then moved by over 0.8 Å is passed over, so the easiest way in may be lower. It lay 3.0 Å from the slab, and at -0.43 eV against the free molecule in rev-vdW-DF2. So no clear barrier over the gas was seen, but the potential may hide one further in. In rev-vdW-DF2 it takes 0.6 eV/Å to hold it there, so it's on a steep slope, and the top lies elsewhere. The layer moved by up to 0.4 Å in that relaxation, so a point further in may lie higher.", "in_rev-vdW-DF2": {"bonded": "I to 1 Ni; Si to 2 Ni; H to 1 Ni; I to 2 Ni", "bonded_on_the_clean_face": "I to 2 Ni; Si to 1 Ni; H to 1 Ni; I to 1 Ni", "bonds_to_the_slab_Å": {"I1–Ni(s)": [2.58], "Si2–Ni(s)": [2.23, 2.29], "H3–Ni(s)": [1.57], "I4–Ni(s)": [2.54, 2.62]}, "own_bonds_Å": {"I1–Si2": 2.6, "Si2–H3": 1.74, "Si2–I4": 3.13, "Si2–I5": 2.46}, "bader_charge_e": 0.08, "bader_charges_e": {"I1": -0.23, "Si2": 1.2, "H3": -0.36, "I4": -0.14, "I5": -0.38}, "work_function_eV": {"the_layer_alone": 5.45, "with_it": 5.07}, "wavenumbers_cm-1": "36 45 54 70 81 87 102 114 116 235 278 407 419 828 1651", "to_the_nearest_spectators_Å": ["I1–F(l) 3.21", "I5–F(l) 3.34", "I5–F(l) 3.37"], "structure_Å": "I1 0.00 0.00 2.01; Si2 -2.36 0.99 1.56; H3 -1.73 2.49 0.94; I4 -3.23 -2.01 1.77; I5 -2.99 1.75 3.82; Ni(s) 0.42 -0.59 -0.47; Ni(s) -2.27 1.97 -0.44; Ni(s) -3.78 -0.06 0.11; Ni(s) -1.50 -2.43 -0.05; F(l) 1.89 -2.53 2.61; F(l) -6.16 1.35 2.83; F(l) -0.51 3.65 2.57"}, "doubts": ["Some of these results are doubtful; see the notes after them."], "notes_on_the_results": {"doubts": ["In rev-vdW-DF2 1 of 6 starts of SiHI3* didn't stay as they were. The lowest of those became SiI3* + H*, 0.22 eV above the given state, which may be short-lived.", "In rev-vdW-DF2 1 of 2 starts of SiHI3* on the clean face didn't stay as they were. The lowest of those became SiI3* + H*, 0.24 eV below the given state, which may be short-lived.", "On PET-MAD 43 of 112 starts of SiHI3* on the clean face broke up, so it may split as it lands. Its state is only the lowest that stayed whole."]}, "run_times": ["a search for a fragment's layers with the learned potential PET-MAD (120 atoms): 4,139 s on 16 vCPUs (AMD EPYC).", "anneals by molecular dynamics, and relaxations with a learned potential, and not DFT (84 atoms): 119 s on one shared H100.", "relaxations with a learned potential, and not DFT, 2 runs (84 to 89 atoms): 1 s each on one shared H100.", "rev-vdW-DF2 relaxation of a slab in our DFT code, 11 runs (84 to 89 atoms): 102 to 456 s each on 16 vCPUs (AMD EPYC, Intel Xeon).", "rev-vdW-DF2 single point on a slab in our DFT code, with a search for lower electronic states, 5 runs (84 to 89 atoms): 36 to 568 s each on 16 vCPUs (AMD EPYC, Intel Xeon).", "a search for a fragment's poses with the learned potential PET-MAD (77 atoms): 835 s on 16 vCPUs (AMD EPYC).", "a search for a fragment's poses among spectators with the learned potential PET-MAD (89 atoms): 831 s on 16 vCPUs (AMD EPYC).", "a search for spectators' places around a held fragment with the learned potential PET-MAD (89 atoms): 163 s on 16 vCPUs (Intel Xeon).", "r²SCAN+rVV10 single point on a slab in our DFT code, with a search for lower electronic states, 3 runs (84 to 89 atoms): 217 to 555 s each on 16 vCPUs (AMD EPYC, Intel Xeon).", "optB88-vdW single point on a slab in our DFT code, with a search for lower electronic states, 3 runs (84 to 89 atoms): 66 to 250 s each on 16 vCPUs (AMD EPYC, Intel Xeon).", "RPBE single point on a slab in our DFT code, with a search for lower electronic states, 3 runs (84 to 89 atoms): 55 to 240 s each on 16 vCPUs (AMD EPYC, Intel Xeon).", "rev-vdW-DF2 force constants of an adsorbate by finite differences in our DFT code (89 atoms): 588 s on 16 vCPUs (Intel Xeon).", "rev-vdW-DF2 relaxation with a molecule's height held in our DFT code, with the learned potential PET-MAD choosing the steps, 2 runs (89 atoms): 163 to 243 s each on 16 vCPUs (Intel Xeon)."]}